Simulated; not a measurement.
{"subject": "Diffusion of one V adatom on Si(100)-(2×1), with one H on each dimer atom", "series": ["Adatoms on Si(100)-(2×1), with one H on each dimer atom, in which the adatom changes"], "substrate": "The cell has H₂₄Si₅₆ and one adatom, in 10.87 × 10.87 Å at 90°, and is 25.8 Å high. The slab was cut from the bulk crystal, with 7 atomic layers and an H-capped back. The lowest 2 layers and their H are held. Its lattice constants are r²SCAN+rVV10's. This is the flat monohydride, whereas a wafer that was last cleaned in HF is rougher and richer in H. The clean slab was relaxed in each semilocal method, also from one random shake, which found nothing lower by over 0.02 eV.", "method": {"r²SCAN+rVV10": "Plane-wave PAW in the DFT code, with a cutoff of 510 eV (the middle of a smooth one), 2 × 2 k-points shifted off Γ, Gaussian smearing of 0.01 eV extrapolated to zero, and a dipole correction. Spin is collinear, with a free moment. Each site and saddle is converged to 0.03 eV/Å on DFT's own forces, and each saddle's DFT curvature along its path is negative or nearly zero, unless a doubt says otherwise. Forces had an SCF tolerance of 1e-6 eV an atom, which is looser than the default. Each energy had the default, and the program's search for lower electronic states.", "rev-vdW-DF2": "Converged in the same way in the same cell, with a cutoff of 510 eV. Its points began at r²SCAN+rVV10's, and it had no search of its own for other sites or paths.", "PBEsol": "Converged in the same way in the same cell, with a cutoff of 510 eV. Its points began at r²SCAN+rVV10's, and it had no search of its own for other sites or paths.", "HSE06+D3(BJ)": "Single points on r²SCAN+rVV10's structures, at 510 eV, with the search for lower electronic states. D3 has its published weights, under which its coefficients can jump along a path, so the barriers are HSE06's without it. Only each route's highest saddle was repeated.", "search": "The learned potential PET-OMat-S v1.0.0, corrected to this case's 474 r²SCAN+rVV10 points, proposed the structures. From 15 unlike places it found 28 sites and traced 136 paths between sites. Exchange with the surface's atoms isn't covered. Every energy here is DFT's, but which sites a saddle joins, and the stability of each point in other directions, rest on that corrected potential. Two uncorrected potentials also relaxed starts on and between the surface's caps. DFT tried 4 proposals of theirs, which gave no site under the lowest until then. Routes that stop at a minimum beneath the surface weren't sought.", "left_out": "The energies have no zero-point or thermal part, and no spin–orbit coupling. The cell is neutral, and the surface has no defects but those named."}, "known_errors": ["Against 87 measured barriers on flat faces, mostly of metals, r²SCAN+rVV10's median error is 26% (0.08 eV), more often too high than too low, which misses our mark of 20%. Between cases that share an adatom or a substrate and differ by over 0.1 eV, it has the right order in 169 of 186 pairs, with a mean error of 47% of the mean difference. The measurements have errors too, and those of different laboratories sometimes differ severalfold. Only 9 of them aren't on metals (Ge(001), Si(001), TiO2(110), graphene), and there the median error is 31% (0.09 eV), or 26% in PBEsol.", "Against 26 measured adsorption energies of metal atoms, nearly all on metals, r²SCAN+rVV10's median error is 26% (0.53 eV; always guessing the measured median gives 15%), and it binds too strongly in 21. That misses our mark of 10%.", "A harder search from other starts, begun on another potential, was made for 19 random cases of this sort (4 slower ones, on the less symmetric faces above all, had not ended, and may do worse). It changed 1 of 18 barriers by over 0.03 eV (+0.12 eV), and 3 more had a value in only one of the searches. Rearranged structures are only met by chance, and it met one over 0.1 eV below the usual search's lowest in 4 of those cases. In one its lowest site was 0.1 eV (3%) lower.", "Thicker or wider slabs of this sort weren't tried with an adatom."], "meanings": "An adsorption energy is from the clean slab and the free atom, and is negative where the atom binds. A barrier for hopping is the highest saddle on the lowest route that was found from the adatom's lowest site to a copy of it, less that site's energy. A structure counts as rearranged, and not as a site, if an atom of the slab has left its place, or if the adatom lies over 2 Å below where it would touch the slab from above (by covalent radii). Hydrogen isn't counted in that height, and at a site the hydrogens may have turned, and one may have left its atom, by up to 4.2 Å.", "doubts": ["Some of these results are doubtful; see the notes after them."], "energies_eV": {"barrier for hopping, in the easiest direction": {"r²SCAN+rVV10": 0.972, "rev-vdW-DF2": 0.95, "PBEsol": 1.18, "HSE06": 0.822}, "barrier for hopping, in any other direction": {"r²SCAN+rVV10": 1.187, "PBEsol": 1.211, "HSE06": 0.954}, "adsorption energy": {"r²SCAN+rVV10": -2.824, "rev-vdW-DF2": -2.959, "PBEsol": -3.634, "HSE06+D3(BJ)": -2.535}, "adsorption energy in a structure with a surface bond to H opened": {"r²SCAN+rVV10": -2.026, "rev-vdW-DF2": -2.212, "PBEsol": -2.488}}, "not_found": ["rev-vdW-DF2 lacks a value where it didn't converge on such a point near the leading method's."], "agreement_between_methods": ["The barrier for hopping spans 0.358 eV among these 4 methods, or 36% of their mean size.", "The adsorption energy spans 1.099 eV among these 4 methods, or 37% of their mean size.", "The adsorption energy in a structure with a surface bond to H opened spans 0.462 eV among these 3 methods, or 21% of their mean size.", "They agree on the sign of each energy that more than one of them gives."], "rates_per_second": {"about": "At 25, 100, 250 and 400 °C, for crossing one copy of that saddle from the site that its barrier counts from, by transition-state theory with no tunnelling or recrossing. Every method takes r²SCAN+rVV10's prefactors, which treat the adatom alone, on a held slab, as a quantum harmonic oscillator. The prefactors haven't been checked against measurements, and an error of 0.1 eV in a barrier changes a rate 49-fold at 25 °C and 5.6-fold at 400 °C.", "hopping, in the easiest direction": {"prefactor": "2.6e12, 2.6e12, 2.6e12, 2.6e12 (from vibrations of 3.1, 4.5 and 5.4 THz at the site, and 5.1 and 5.7 THz across the saddle)", "r²SCAN+rVV10": "9.8e-5, 2.0e-1, 1.1e3, 1.4e5", "rev-vdW-DF2": "2.3e-4, 3.9e-1, 1.9e3, 2.0e5", "PBEsol": "3.0e-8, 3.0e-4, 1.1e1, 3.8e3", "HSE06": "3.3e-2, 2.1e1, 3.2e4, 1.8e6", "fastest_over_slowest": "1.1e6, 6.8e4, 2.8e3, 4.8e2"}, "hopping, in any other direction": {"prefactor": "2.6e12, 2.6e12, 2.6e12, 2.6e12 (assumed to be that for hopping in the easiest direction, so these rates may be tenfold off or more)", "r²SCAN+rVV10": "2.3e-8, 2.4e-4, 9.6e0, 3.4e3", "PBEsol": "8.9e-9, 1.2e-4, 5.7e0, 2.3e3", "HSE06": "2.0e-4, 3.4e-1, 1.7e3, 1.9e5", "fastest_over_slowest": "2.2e4, 3.0e3, 3.0e2, 84"}}, "routes_in_r²SCAN+rVV10": {"barrier for hopping, in the easiest direction": "The route runs along the dimer rows. On the corrected potential the route has 5 moves, of 0.6, 0.6, 2.7, 0.5 and 0.6 Å, and advances by (-2.7, -2.7) Å.", "barrier for hopping, in any other direction": "The route runs across the dimer rows. On the corrected potential the route has 17 moves, of 0.6, 0.6, 2.2, 0.8, 0.1, 1.1, 0.7, 1.4, 0.1, 1.4, 0.7, 1.1, 0.1, 0.8, 2.2, 0.6 and 0.6 Å, and advances by (-5.5, 5.5) Å. A move of under 0.3 Å is the surface's own rearrangement, such as a dimer's flip. At its highest saddle it is mostly the surface's atoms that move."}, "sites_and_saddles_in_r²SCAN+rVV10": {"lowest site": {"nearest_neighbours_A": "2 Si at 2.49, 5 Si at 2.79, 2 Si at 2.82", "height_over_the_clean_slab's_outermost_atom_A": -2.48, "most_displaced_atom_of_the_slab": "Si, by 0.13 Å", "adatom's_Bader_charge_e": 0.78, "adatom's_Hirshfeld_moment_muB": 3.14, "cell's_moment_muB": 5.0, "highest_filled_and_lowest_empty_level_at_the_sampled_k_points_from_the_vacuum_eV": {"r²SCAN+rVV10": [-4.01, -3.62], "HSE06+D3(BJ)": [-4.14, -3.42]}, "atoms_around_the_adatom_A": "V 0.00 0.00 0.00; Si -1.43 -1.42 -1.47; Si 1.42 1.43 -1.47; Si 0.00 0.00 -2.79; Si 0.04 -2.79 -0.13; Si 2.79 -0.04 -0.13; Si -2.79 0.04 -0.13; Si -0.04 2.79 -0.13; Si 1.83 -1.83 1.12; Si -1.83 1.83 1.12; H 1.53 -1.53 2.55; H -1.53 1.53 2.55"}, "saddle of the hop in the easiest direction": {"energy_over_the_lowest_site_eV": 0.972, "nearest_neighbours_A": "2 Si at 2.48, 1 Si at 2.59", "height_over_the_clean_slab's_outermost_atom_A": -1.33, "most_displaced_atom_of_the_slab": "Si, by 0.08 Å", "adatom's_Bader_charge_e": 0.68, "adatom's_Hirshfeld_moment_muB": 3.54, "cell's_moment_muB": 5.0, "highest_filled_and_lowest_empty_level_at_the_sampled_k_points_from_the_vacuum_eV": {"r²SCAN+rVV10": [-3.85, -3.34], "HSE06+D3(BJ)": [-4.05, -3.16]}, "adatom's_rough_share_of_the_motion_along_the_path": 0.89, "atoms_around_the_adatom_A": "V 0.00 0.00 0.00; Si -1.47 1.47 -1.34; Si 1.48 -1.48 -1.33; Si 0.00 -0.01 -2.59; H -0.15 2.77 1.32; H -2.78 0.14 1.32; H 2.80 -0.16 1.33; H 0.15 -2.81 1.33; Si -0.51 3.21 -0.07; Si -3.22 0.51 -0.07; Si 3.23 -0.53 -0.07; Si 0.52 -3.24 -0.07"}, "saddle of the hop in another direction": {"energy_over_the_lowest_site_eV": 1.187, "nearest_neighbours_A": "1 H at 1.68, 1 H at 2.17, 1 Si at 2.31, 1 Si at 2.50, 1 Si at 2.60, 1 Si at 2.69", "height_over_the_clean_slab's_outermost_atom_A": -0.3, "most_displaced_atom_of_the_slab": "H, by 3.02 Å, with its neighbours 1 V at 1.68 Å", "adatom's_Bader_charge_e": 0.99, "adatom's_Hirshfeld_moment_muB": 2.51, "cell's_moment_muB": 3.0, "highest_filled_and_lowest_empty_level_at_the_sampled_k_points_from_the_vacuum_eV": {"r²SCAN+rVV10": [-4.83, -3.81], "HSE06+D3(BJ)": [-5.31, -3.58]}, "adatom's_rough_share_of_the_motion_along_the_path": 0.01, "atoms_around_the_adatom_A": "V 0.00 0.00 0.00; H 0.69 -1.26 0.87; H 0.53 2.08 0.28; Si -2.02 -0.64 -0.92; Si 0.97 1.96 -1.21; Si 0.08 -2.45 -0.86; Si -0.88 0.96 -2.36; Si 2.73 0.25 -1.13; H 3.14 -0.04 0.27; Si 1.75 -1.56 -2.28; H 0.57 -3.42 0.17; Si 0.48 -0.27 -3.80"}, "other site 1": {"energy_over_the_lowest_site_eV": 0.461, "nearest_neighbours_A": "1 H at 1.73, 1 Si at 2.50, 1 Si at 2.59, 2 Si at 2.64, 1 Si at 2.90, 1 Si at 2.92, 1 Si at 2.95", "height_over_the_clean_slab's_outermost_atom_A": -1.97, "most_displaced_atom_of_the_slab": "H, by 3.26 Å, with its neighbours 1 V at 1.73 Å", "adatom's_Bader_charge_e": 1.03, "adatom's_Hirshfeld_moment_muB": 2.49, "cell's_moment_muB": 3.0, "highest_filled_and_lowest_empty_level_at_the_sampled_k_points_from_the_vacuum_eV": {"r²SCAN+rVV10": [-4.73, -3.93]}, "atoms_around_the_adatom_A": "V 0.00 0.00 0.00; H -0.60 -1.40 0.83; Si -1.50 1.85 0.75; Si -1.11 -1.24 -1.98; Si 0.27 -2.59 -0.44; Si -2.54 0.18 -0.68; Si 1.64 1.46 -1.90; Si 2.22 -1.79 0.65; Si 0.15 2.87 -0.65; Si 3.08 0.04 -0.61; H 1.92 -1.41 2.07; Si 0.28 0.12 -3.33"}, "other site 2": {"energy_over_the_lowest_site_eV": 0.9, "nearest_neighbours_A": "1 H at 1.65, 1 H at 2.12, 1 Si at 2.56, 1 Si at 2.69, 1 Si at 2.74, 1 Si at 2.77", "height_over_the_clean_slab's_outermost_atom_A": -1.19, "most_displaced_atom_of_the_slab": "H, by 3.24 Å, with its neighbours 1 V at 1.65 Å", "adatom's_Bader_charge_e": 1.01, "adatom's_Hirshfeld_moment_muB": 2.69, "cell's_moment_muB": 3.0, "highest_filled_and_lowest_empty_level_at_the_sampled_k_points_from_the_vacuum_eV": {"r²SCAN+rVV10": [-4.68, -3.67]}, "atoms_around_the_adatom_A": "V 0.00 0.00 0.00; H -0.71 -0.91 -1.18; H 0.65 -1.77 0.97; Si -2.32 1.07 -0.04; Si -0.68 2.16 -1.45; Si 1.19 -2.45 -0.33; Si 2.25 -0.67 -1.47; Si 0.74 0.72 -2.70; Si -3.37 -0.54 -1.43; H 0.63 3.50 1.18; H 3.58 0.55 1.19; Si -0.56 -3.49 -1.49; Si -1.98 -2.01 -2.66; Si 0.27 3.92 -0.21; Si 4.03 0.20 -0.20; Si -0.61 -0.67 -4.08"}, "structure with a surface bond to H opened": {"found": "Apart from the search, by a relaxation that began with the atom inside such a bond. Here one Si–H bond has gone from 1.49 to 3.83 Å, with that H 1.70 Å from the adatom. Any other method relaxed this structure.", "nearest_neighbours_A": "1 H at 1.70, 1 H at 1.92, 1 Si at 2.52, 1 Si at 2.68, 1 Si at 2.71", "height_over_the_clean_slab's_outermost_atom_A": -0.17, "most_displaced_atom_of_the_slab": "H, by 2.85 Å, with its neighbours 1 V at 1.70 Å", "adatom's_Hirshfeld_moment_muB": 2.72, "atoms_around_the_adatom_A": "V 0.00 0.00 0.00; H -0.53 0.36 1.57; H -0.60 -1.82 0.12; Si 2.25 0.35 -1.07; Si 0.56 -0.52 -2.57; Si -0.35 -2.33 -1.34; H -1.03 3.70 0.18; H -3.75 0.99 0.17; Si -0.94 0.88 -3.74; Si -2.35 2.29 -2.44"}}, "clean_surface": {"band_edges_on_a_Γ_centred_2x2_mesh_from_the_vacuum_eV": {"r²SCAN+rVV10": [-5.19, -3.77], "HSE06+D3(BJ)": [-5.43, -3.59]}, "the_same_at_the_k_points_of_the_adatom's_runs,_which_can_miss_the_edges": {"r²SCAN+rVV10": [-5.24, -3.56], "HSE06+D3(BJ)": [-5.49, -3.37]}}, "free_atom": {"moment_muB": {"r²SCAN+rVV10": 5.0, "rev-vdW-DF2": 5.0, "PBEsol": 5.0, "HSE06+D3(BJ)": 5.0}, "has_fractional_occupations_in": ["rev-vdW-DF2", "PBEsol"], "note": "Each is that method's lowest state, while the real atom has 3 unpaired electrons (by ASE's table)."}, "notes_on_the_results": {"doubts": ["The search's lowest site opens no bond of the surface's caps. A separate start, with the atom inside one of the surface's bonds to H, ended with one Si–H bond open, 0.80 eV higher in r²SCAN+rVV10. That is only a local minimum, and the search itself converged a lower one with such a bond open, 0.46 eV above its lowest site.", "The search in r²SCAN+rVV10 ended with a site or path that DFT hadn't converged and that might change a barrier.", "At the lowest site the atom lies within the top layers, with six or more of their atoms around it, so it is no ordinary adatom.", "At the saddle of the hop in another direction one Si–H bond has gone from 1.49 to 3.31 Å, with that H 1.68 Å from the adatom. So that barrier is of a move that breaks or stretches such a bond, and only the corrected potential says that it's remade afterwards.", "In r²SCAN+rVV10, PBEsol and HSE06+D3(BJ) the spin differs between a site and its saddle. The barrier assumes that it changes freely, and a crossing of the two states elsewhere on the path could lie higher."]}, "run_times": ["r²SCAN+rVV10 relaxation of a clean slab (80 atoms): 49 s on 16 vCPUs (AMD EPYC).", "search for sites and paths on the learned potential PET-OMat-S v1.0.0 (81 atoms): 850 s on 8 vCPUs (AMD EPYC).", "r²SCAN+rVV10 single points that steer the search in the DFT code, 128 runs (81 atoms): 10 to 44 s each on one H100.", "search for sites and paths on the learned potential PET-OMat-S v1.0.0, corrected to the DFT points so far, 16 runs (81 atoms): 2,452 to 7,017 s each on 16 vCPUs (AMD EPYC, Intel Xeon).", "r²SCAN+rVV10 points that settle a minimum, and its search for lower states, in the DFT code, 9 runs (81 atoms): 26 to 81 s each on one H100.", "r²SCAN+rVV10 points that settle a saddle, and its search for lower states, in the DFT code, 34 runs (81 atoms): 25 to 198 s each on one H100.", "search for sites between the caps, on the learned potential PET-OMat-S v1.0.0 (81 atoms): 49 s on 16 vCPUs (Intel Xeon).", "search for sites between the caps, on the learned potential PET-MAD-S v1.6.0 (81 atoms): 127 s on 16 vCPUs (AMD EPYC).", "r²SCAN+rVV10 single point of a clean slab, with the search for lower states, in the DFT code (80 atoms): 44 s on 16 vCPUs (AMD EPYC).", "r²SCAN+rVV10 states of a free atom in the DFT code (1 atoms): 96 s on 8 vCPUs (AMD EPYC).", "r²SCAN+rVV10 single point of a clean slab, for its band edges, in the DFT code (80 atoms): 6 s on one H200.", "rev-vdW-DF2 relaxation of a clean slab, 2 runs (80 atoms): 25 to 51 s each on 16 vCPUs (AMD EPYC).", "rev-vdW-DF2 points that settle a minimum, and its search for lower states, in the DFT code, 2 runs (81 atoms): 28 to 56 s each on one H100.", "PBEsol relaxation of a clean slab, 2 runs (80 atoms): 16 to 35 s each on 16 vCPUs (AMD EPYC).", "PBEsol points that settle a minimum, and its search for lower states, in the DFT code, 2 runs (81 atoms): 23 to 58 s each on one H100.", "r²SCAN+rVV10 single points for the adatom's vibrations in the DFT code, 2 runs (81 atoms): 26 to 37 s each on one H100.", "rev-vdW-DF2 single point of a clean slab, with the search for lower states, in the DFT code (80 atoms): 38 s on 16 vCPUs (AMD EPYC).", "rev-vdW-DF2 states of a free atom in the DFT code (1 atoms): 82 s on 8 vCPUs (AMD EPYC).", "rev-vdW-DF2 points that settle a saddle, and its search for lower states, in the DFT code, 3 runs (81 atoms): 31 to 46 s each on one H100.", "PBEsol single point of a clean slab, with the search for lower states, in the DFT code (80 atoms): 31 s on 16 vCPUs (AMD EPYC).", "PBEsol states of a free atom in the DFT code (1 atoms): 27 s on 8 vCPUs (AMD EPYC).", "PBEsol points that settle a saddle, and its search for lower states, in the DFT code, 3 runs (81 atoms): 27 to 48 s each on one H100.", "HSE06+D3(BJ) single point of a clean slab, with the search for lower states, in the DFT code (80 atoms): 23 s on one H200.", "HSE06+D3(BJ) states of a free atom in the DFT code (1 atoms): 191 s on 8 vCPUs (Intel Xeon).", "HSE06+D3(BJ) single point of a clean slab, for its band edges, in the DFT code (80 atoms): 9 s on one H200.", "HSE06+D3(BJ) single points, with the search for lower states, in the DFT code (81 atoms): 89 s on one H100."]}